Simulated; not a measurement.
{"formula": "La2AuTe", "space_group": "Cmcm", "property": "Mössbauer parameters", "of": {"nucleus": "197Au"}, "method": {"name": "r²SCAN+rVV10", "program": "dft", "known_error": "Those of linear gold(I) were 11 to 38% too small, and those of square-planar gold(III) up to 1.9 mm/s off, most of all where the measured one is near zero."}, "notes": ["Spin–orbit coupling is left out, which can move the gradients at and beside Au and Te. In our tests it moved some heavy elements' by next to nothing, and Bi's in Bi₂Se₃ by over half.", "The line was fitted to shifts from −1.47 to +2.45 mm/s, so one outside that range may be further off."], "structure": {"cell": {"a": 4.242, "b": 24.281, "c": 4.766}, "sites": [["La", "4c", 0, 0.0587, 0.25], ["La", "4c", 0, 0.3254, 0.25], ["Au", "4c", 0, 0.4576, 0.25], ["Te", "4c", 0, 0.1913, 0.25]], "relaxed_in": "r²SCAN+rVV10", "starting_structure": "a calculated one from the Alexandria database"}, "values": {"sites": {"Au": {"isomer_shift_mm_per_s": null, "quadrupole_splitting_mm_per_s": 1.52, "Vzz_1e21_V_per_m2": 14.3, "asymmetry": 0.17, "Vzz_axis": "along a"}}}, "ground_state": {"method": "r²SCAN+rVV10", "program": "dft", "energy_above_hull_meV_per_atom": 61, "magnetic_order": "none"}, "notes_on_the_results": {"notes": ["The parameters are for atoms at rest. Velocities are for the γ ray of 77.3 keV. The splitting has the sign of eQVzz, for the ground level's tabulated quadrupole moment Q of +547 mb (Stone, IAEA, INDC(NDS)-0833, 2021).", "At Au the isomer shift comes out as +6.79 mm/s.", "By Löwdin's projections in the DFT code, Au's d orbitals hold 9.57 electrons, and dxy + dx²−y² − (dxz + dyz)/2 − dz² is 0.00, with z along the axis of Vzz. These counts move charge from anions to cations, so they compare only between sites with like neighbours, and to about 0.03 electron. A positive imbalance makes Vzz more positive, but uneven p orbitals, which aren't counted, often outweigh it.", "The isomer shift is against a source in Pt, from the density at the nucleus by a straight line that is fitted to the measured shifts of 12 sites. It misses those by nearly a fifth of their range, so the shift isn't given as a value."]}, "run_times": {"this_property": ["r²SCAN+rVV10 single point with electric field gradients (8 atoms, 1,600 k-points): 4.2 min on 4 vCPUs (Intel Xeon).", "r²SCAN+rVV10 single point with electric field gradients on a coarser k-mesh as a check (8 atoms, 800 k-points): 93 s on 4 vCPUs (Intel Xeon).", "r²SCAN+rVV10 single point (8 atoms, 432 k-points): 19 s on 16 vCPUs (Intel Xeon).", "Together these used 28 vCPU-minutes."]}}